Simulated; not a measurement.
{"what": "The passage of one Ga atom through monolayer 1H-WS₂ with two S vacancies, one in each face and as close as they can be.", "series": ["Metals through monolayer 1H-WS₂ with two S vacancies, one in each face and as close as they can be (the metal changes)", "Ga through openings in monolayer 1H-WS₂ (the opening changes)", "Ga through sheets with two chalcogen vacancies, one in each face and as close as they can be (the sheet changes)"], "method": "Plane-wave PAW DFT in our DFT code, with a smooth cutoff about 360 eV, Gaussian smearing of 0.01 eV, a dipole correction and a search for lower electronic states at each minimum and top. Structures, and every value that names no other method, are from r²SCAN+rVV10 on Γ alone, at its own lattice constant. The values of HSE06+rVV10, rev-vdW-DF2, RPBE are single points at those structures, and not their own minima or saddles. HSE06's rVV10 has our DFT code's own fitted damping. RPBE has no dispersion. Each value under energies includes the change that r²SCAN+rVV10 gave on a Γ-centred 3×3 k-mesh. The periodic cell is neutral, with one guest, and the sheet free-standing, with no substrate, metal film or field. Energies are static, with no zero-point or thermal terms, and with collinear spin and no spin–orbit coupling.", "search": "The learned potential PET-MAD-S 1.6 proposed the structures: it dropped the atom on up to ten spots of each face (or of one, where they're alike) and put it at 16 random places in the sheet, all within 2.4 Å of the defect's middle, and relaxed 14 ways through, of which 2 had their minima relaxed in DFT. The minima and tops given here were then relaxed in r²SCAN+rVV10, with every atom free and the cell fixed, the tops by a climbing elastic band. The atom was also dropped into the widest channel in r²SCAN+rVV10 itself. The path is the lowest over all those hops, which may be joined through copies by symmetry. Hops that looked far lower than the highest weren't climbed. No path was tried on which the atom stays behind in place of one of the sheet's, so a lower route may exist.", "lab_check": "The barriers are unchecked, as we found no measured one for a metal's passage through a known opening. Against related measurements, mostly on supported sheets or bulk crystals, r²SCAN+rVV10 missed two of our marks. Taking a top under the free atom's energy plus 0.3 eV as passable, it gave 4 of 5 reported outcomes (3 of them inferred with DFT's help), but not the only one that was blocked, Au at bilayer silica. For K on graphene it gave a binding 46% (0.46 eV) stronger, and a height just over 7% lower, than those on graphite, against marks of 25% and 7%. It met our marks on 6 bond lengths in graphene's holes (1.2% off on average; 4 are EXAFS fits of N-doped carbon powders) and on adatoms' sites and magnetism (5 of 6 right, but not Co's site).", "known_errors": "The search can miss a lower path or minimum. A second one, with other random starts and twice the effort, moved 5 of 58 random cases' barriers by over 0.1 eV: one down by 0.4 eV (53%), and four up by 8 to 14%. Another learned potential led DFT to a barrier over 0.1 eV lower in 2 of 27 (by 4 to 5%), and to such a deeper minimum in 1 of 28 (by 7% of its binding). Cells about twice as large moved 10 barriers by 0.05 eV on average (1.5% of their mean, but 45% of the smallest), and their binding energies by up to 7%, though the cases that depend most on the k-mesh weren't among them. In 4 cases VASP, on the same structures, differed by up to 0.02 eV in the barrier (at most 8%) and up to 0.13 eV in the binding energy (29% of that one).", "definitions": "A minimum counts if the guest has pulled none of the sheet's atoms from its place and lies within 3.2 Å of the defect's axis, or else only where no other was found. A landing is the lowest such one that an atom dropped from that side relaxed into, which can lie within the sheet, or at which the proposed paths stopped at over 2.1 Å from the middle on that side, if the way from there has the same top. A barrier is the path's top over that landing, so it leaves out the energy to get away again afterwards. The binding energy is the free atom's and the empty sheet's, less that of the deepest minimum that counts, which needn't lie on the path. A height is over the sheet's middle plane, as that lies about the atom. The solid metal is α-Ga.", "empty_sheet": {"cell": "W27S52", "unstrained_lattice_constant_A": 3.17, "faces_are_alike": true, "widest_straight_channel_radius_to_the_nuclei_A": 1.73, "cell_moment_muB": {"r²SCAN+rVV10": 0.0, "HSE06+rVV10": 0.0, "rev-vdW-DF2": 0.0, "RPBE": 0.0}, "highest_filled_and_lowest_empty_level_from_the_upper_vacuum_eV": {"r²SCAN+rVV10": [-5.91, -4.51], "HSE06+rVV10": [-6.19, -4.34]}, "about": "This is the lowest form that was found from starts near the plain cut. One whose atoms have hopped to other sites could be lower.", "largest_move_as_the_opening_relaxed_A": 0.19}, "free_atom_moment_muB": {"r²SCAN+rVV10": 1.0, "HSE06+rVV10": 1.0, "rev-vdW-DF2": 1.0, "RPBE": 1.0}, "energies": {"barrier_from_above_eV": {"r²SCAN+rVV10": 3.59, "HSE06+rVV10": 3.51, "rev-vdW-DF2": 3.88, "RPBE": 4.13}, "binding_energy_eV": {"r²SCAN+rVV10": 2.22, "HSE06+rVV10": 2.38, "rev-vdW-DF2": 2.15, "RPBE": 1.55}, "top_over_the_free_atom_eV": {"r²SCAN+rVV10": 1.38, "HSE06+rVV10": 1.13, "rev-vdW-DF2": 1.73, "RPBE": 2.59}, "deepest_minimum_over_the_solid_metal_eV": {"r²SCAN+rVV10": 0.81}, "top_over_the_solid_metal_eV": {"r²SCAN+rVV10": 4.41}, "deepest_minimum_over_an_adatom_on_the_perfect_sheet_eV": {"r²SCAN+rVV10": -1.26, "HSE06+rVV10": -1.38, "rev-vdW-DF2": -1.26, "RPBE": -1.25}, "top_over_an_adatom_on_the_perfect_sheet_eV": {"r²SCAN+rVV10": 2.34, "HSE06+rVV10": 2.13, "rev-vdW-DF2": 2.62, "RPBE": 2.89}}, "agreement": {"barrier_from_above": "The 4 functionals span 0.62 eV (17% of r²SCAN+rVV10's value), and agree on the sign.", "binding_energy": "The 4 functionals span 0.83 eV (37% of r²SCAN+rVV10's value), and agree on the sign.", "top_over_the_free_atom": "The 4 functionals span 1.46 eV (106% of r²SCAN+rVV10's value), and agree on the sign."}, "rates": {"about": "log₁₀ of the passages a second of an atom at the upper landing, by Arrhenius's law with an assumed, and not calculated, attempt frequency of 10¹³ per second. It leaves out getting away on the far side, and the atom's leaving by easier ways.", "at_100_C": {"r²SCAN+rVV10": -35.5, "HSE06+rVV10": -34.4, "rev-vdW-DF2": -39.4, "RPBE": -42.8, "spread_in_decades": 8.4}, "at_400_C": {"r²SCAN+rVV10": -13.9, "HSE06+rVV10": -13.3, "rev-vdW-DF2": -16.0, "RPBE": -17.9, "spread_in_decades": 4.6}}, "landing_from_above": {"height_A": 2.71, "nearest_neighbours_A": {"W": [3.12, 3.21, 3.21]}, "guest_hirshfeld_moment_muB": 0.04, "guest_bader_charge_e": 0.43, "largest_move_of_a_sheet_atom_A": 0.09, "cell_moment_muB": {"r²SCAN+rVV10": 1.0, "HSE06+rVV10": 1.0, "rev-vdW-DF2": 1.0, "RPBE": 1.0}, "highest_filled_and_lowest_empty_level_from_the_upper_vacuum_eV": {"r²SCAN+rVV10": [-5.0, -4.55], "HSE06+rVV10": [-5.26, -4.38]}}, "top_of_the_path": {"height_A": 0.97, "nearest_neighbours_A": {"W": [2.42, 2.44, 2.57]}, "guest_hirshfeld_moment_muB": 0.05, "guest_bader_charge_e": 0.08, "sheet_bonds_opened": ["W–W from 2.84 to 4.20 Å", "W–W from 2.84 to 4.40 Å"], "sheet_bonds_made": ["S–W from 4.14 to 2.68 Å"], "largest_move_of_a_sheet_atom_A": 1.32, "cell_moment_muB": {"r²SCAN+rVV10": 1.0, "HSE06+rVV10": 1.0, "rev-vdW-DF2": 1.0, "RPBE": 1.0}, "highest_filled_and_lowest_empty_level_from_the_upper_vacuum_eV": {"r²SCAN+rVV10": [-5.35, -4.93], "HSE06+rVV10": [-5.61, -4.81]}, "energy_of_bending_the_sheet_alone_eV": 5.21}, "path": {"about": "From above to below, in r²SCAN+rVV10, without the finer mesh. Energies count from the landing from above, and the images' include the smearing's entropy.", "steps": [{"minimum_eV": 0.0, "height_A": 2.71, "nearest_neighbours_A": {"W": [3.12, 3.21, 3.21]}}, {"hop": "climbed", "top_eV": 3.53, "images_height_A": [2.71, 2.34, 1.78, 1.33, 0.97, 0.49, 0.0], "images_eV": [0.0, 0.36, 1.22, 2.53, 3.53, 3.43, 3.4], "images_cell_moment_muB": [1.0, 1.0, 1.0, 1.0, 1.0, 1.0, 1.0]}, {"minimum_eV": 3.4, "height_A": 0.0, "nearest_neighbours_A": {"W": [2.38, 2.42, 2.49]}}, {"hop": "a copy of another by symmetry", "top_eV": 3.53, "images_height_A": [-0.0, -0.49, -0.97, -1.33, -1.78, -2.34, -2.71], "images_eV": [3.4, 3.43, 3.53, 2.53, 1.22, 0.36, 0.0], "images_cell_moment_muB": [1.0, 1.0, 1.0, 1.0, 1.0, 1.0, 1.0]}, {"minimum_eV": 0.0, "height_A": -2.71, "nearest_neighbours_A": {"W": [3.12, 3.21, 3.21]}}], "crosses_this_far_from_the_axis_A": 0.8, "higher_paths_tops_eV": [4.11]}, "structures": {"about": "Cartesian positions in Å, from r²SCAN+rVV10, of the guest and of 24 of the sheet's atoms about its way.", "cell": [[14.265, 8.236, 0.0], [-14.265, 8.236, 0.0], [0.0, 0.0, 17.0]], "empty": ["W 3.12 -1.80 0.00", "W 1.42 0.82 0.00", "S 3.05 0.02 1.56", "S 3.05 0.02 -1.56", "S -4.74 2.74 1.56", "W -1.42 0.82 0.00", "W -3.15 3.62 0.00", "S -1.54 2.64 1.56", "S -1.54 2.64 -1.56", "W 0.00 3.60 0.00", "S 1.54 2.64 1.56", "S 1.54 2.64 -1.56", "W 3.15 3.62 0.00", "W -1.56 -4.54 0.00", "W -3.12 -1.80 0.00", "S -1.51 -2.65 1.56", "S -1.51 -2.65 -1.56", "W 1.56 -4.54 0.00", "W 0.00 -1.64 0.00", "S 1.51 -2.65 1.56", "S 1.51 -2.65 -1.56", "W -4.71 0.92 0.00", "S -3.05 0.02 1.56", "S -3.05 0.02 -1.56"], "landing_from_above": ["Ga 0.02 0.01 2.71", "W 3.14 -1.83 0.00", "W 1.38 0.79 0.01", "S 3.05 -0.01 1.56", "S 3.05 0.00 -1.55", "S -4.75 2.74 1.56", "W -1.43 0.90 -0.02", "W -3.16 3.64 -0.01", "S -1.56 2.68 1.56", "S -1.56 2.69 -1.58", "W -0.02 3.62 0.00", "S 1.52 2.64 1.56", "S 1.52 2.63 -1.55", "W 3.14 3.61 0.01", "W -1.56 -4.54 0.00", "W -3.11 -1.79 0.00", "S -1.49 -2.65 1.55", "S -1.51 -2.66 -1.56", "W 1.58 -4.56 0.00", "W 0.08 -1.68 -0.02", "S 1.55 -2.69 1.56", "S 1.55 -2.69 -1.57", "W -4.71 0.92 0.00", "S -3.05 0.03 1.55", "S -3.06 0.02 -1.56"], "top_of_the_path": ["Ga -0.73 0.14 1.04", "W 3.21 -1.88 0.05", "W 1.60 0.67 0.10", "S 3.19 -0.07 1.64", "S 3.11 -0.08 -1.54", "S -4.57 2.66 1.49", "W -2.51 1.55 0.19", "W -3.11 4.02 -0.02", "S -1.58 3.15 1.70", "S -1.58 2.89 -1.55", "W 0.01 3.73 0.03", "S 1.52 2.63 1.57", "S 1.49 2.54 -1.47", "W 3.13 3.58 0.01", "W -1.53 -4.56 0.00", "W -3.12 -1.88 0.06", "S -1.50 -2.78 1.61", "S -1.45 -2.65 -1.50", "W 1.66 -4.60 0.00", "W 0.22 -1.90 0.10", "S 1.69 -2.83 1.65", "S 1.65 -2.74 -1.57", "W -4.94 0.69 0.00", "S -3.36 -0.16 1.72", "S -3.17 -0.03 -1.50"]}, "run_times": ["relaxation with r²SCAN+rVV10 in our DFT code (3 atoms): 5 s on 8 vCPUs (AMD EPYC).", "starting structures, relaxed by the learned potential PET-MAD-S 1.6 (79 atoms): 45 s on 4 vCPUs (AMD EPYC).", "r²SCAN+rVV10 relaxations in our DFT code, with searches for lower electronic states, 18 runs (79 to 80 atoms): 65 to 167 s each on 16 vCPUs (AMD EPYC, Intel Xeon).", "a search for resting places and paths, by the learned potential PET-MAD-S 1.6 (80 atoms): 908 s on 8 vCPUs (AMD EPYC).", "r²SCAN+rVV10 climbing elastic band in our DFT code, with a search for lower electronic states at its top, 2 runs (80 atoms): 794 to 1,485 s each on 16 vCPUs (AMD EPYC, Intel Xeon).", "single points in our DFT code, with searches for lower electronic states, by r²SCAN+rVV10, rev-vdW-DF2, RPBE, 4 runs (1 to 80 atoms): 283 to 418 s each on 16 vCPUs (AMD EPYC).", "HSE06+rVV10 single point in our DFT code, started from r²SCAN+rVV10's, with searches for lower electronic states, 4 runs (1 to 80 atoms): 24 to 38 s each on one H200.", "single points in our DFT code, with searches for lower electronic states, by r²SCAN+rVV10 (79 atoms): 262 s on 16 vCPUs (AMD EPYC).", "r²SCAN+rVV10 relaxation of the solid metal in our DFT code (4 atoms): 23 s on 8 vCPUs (AMD EPYC)."]}